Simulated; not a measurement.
{"title": "AlCl₂* → AlCl* + Cl*, at neighbouring atoms of two dimers in one row (Ge–AlCl₂ and Ge–Cl) on Ge(001)-2×1", "sort": "decomposition of an adsorbed fragment", "process": "epitaxy on Ge from the vapour, or its doping, pretreatment or contamination", "equation": "AlCl₂* → AlCl* + Cl*", "surface": "Ge(001)-2×1: rows of dimers, eight to a cell. It is clean but for the reacting site. The site is neighbouring atoms of two dimers in one row (Ge and Ge), of which the first bears AlCl₂ and the second Cl. In the equation, * marks a group on the surface.", "series": [{"series": "decomposition of an adsorbed fragment, as the reaction changes (crystal: Ge; face: (001)-2×1; cover of the other sites: none; site: neighbouring atoms of two dimers in one row; other atom's group: Cl)", "what_changes": "the reaction", "here": "AlCl₂* → AlCl* + Cl*, at neighbouring atoms of two dimers in one row (Ge–AlCl₂ and Ge–Cl)"}, {"series": "decomposition of an adsorbed fragment, as the site changes (reaction: AlCl₂* → AlCl* + Cl*; crystal: Ge; face: (001)-2×1; cover of the other sites: none; other atom's group: Cl)", "what_changes": "the site", "here": "at neighbouring atoms of two dimers in one row (Ge–AlCl₂ and Ge–Cl)"}, {"series": "decomposition of an adsorbed fragment, as the crystal changes (reaction: AlCl₂* → AlCl* + Cl*; face: (001)-2×1; cover of the other sites: none; site: neighbouring atoms of two dimers in one row; other atom's group: Cl)", "what_changes": "the crystal", "here": "Ge, at neighbouring atoms of two dimers in one row (Ge–AlCl₂ and Ge–Cl)"}], "method": {"slab": "The slab has 7 atomic layers, and was built at the bulk's r²SCAN+rVV10 lattice constants. Its lowest two layers are held, as is the underside's ending of H. The top's reconstruction and cover were chosen, and weren't tested against others. For this record DFT relaxed all but the 64 held atoms of the slab's 148 (AlGe₁₁₂H₃₂Cl₃), in a periodic cell of 16.00 by 16.00 Å at 90° (2.56 nm²) that is 25 Å high.", "dft": "Plane-wave PAW DFT in our DFT code, with a cutoff of 510 eV (around which the plane waves fade out), the single k-point (0.25, 0.25), Gaussian smearing of 0.02 eV and a dipole correction. Structures were converged on r²SCAN+rVV10's own forces, to 0.03 eV/Å unless a doubt says otherwise, by our optimiser, in which a learned potential only chooses the next point. Each energy is then a single point with a search for lower electronic states, magnetic ones included. The values in HSE06-D3(BJ), rev-vdW-DF2 and RPBE are such single points on r²SCAN+rVV10's structures, and not those methods' own minima or saddles. RPBE has no dispersion term, so can put a state that dispersion binds, as it does a large adsorbed molecule, far too high.", "search": "Paths were searched with the potential PET-MAD (PET-MAD-S 1.6, learned from r²SCAN without spin), with D3(BJ) added. From 7 choices of reacting atoms it relaxed 111 poses with the bonds half made, tried to climb from 16 of them to saddles, and drove the bonds from 26 other starts, and found 2 paths, repeats included. The choices were of these sorts: the group's Cl moves to a surface Ge atom that is bonded to its site, and its Al atom bonds to a surface Ge atom that is bonded to its site; the group's Cl moves to a surface Ge atom that is bonded to its site, and its Al atom bonds to a surface Ge atom that is two bonds from its site; the group's Cl moves to a surface Ge atom that is two bonds from its site, and its Al atom bonds to a surface Ge atom that is bonded to its site; the group's Cl moves to a surface Ge atom that is three or more bonds from its site, and its Al atom bonds to a surface Ge atom that is bonded to its site; the group's Cl moves to a surface Ge atom that is three or more bonds from its site, and its Al atom bonds to a surface Ge atom that is two bonds from its site. One of the lowest paths was then tried in DFT. Each saddle has a negative curvature in DFT, and was followed down on both sides. A lower path, or another reaction altogether, may exist.", "zero_point_terms": "They are harmonic, from the vibrations of 12 atoms at and around the reacting bonds, with all the others held. Each is for r²SCAN+rVV10's own states, and needn't suit a method whose value is between others.", "warnings": "The optimiser's points go through the program's interface for dynamics, which can warn of a trajectory's energy whenever the search jumps to an unrelated structure. A real change of electronic state at a given structure shows against its single point, and is then listed as a doubt."}, "known_errors": ["This sort of step missed our check against measurements. Against a barrier that we estimated from the measured lifetime of SiH₃ on Si(001) and an assumed prefactor, with zero-point terms added and the lowest of our mechanisms, r²SCAN+rVV10 was 0.34 eV too low (36% of its size). On the same structures the error was 0.34 eV (37%) in HSE06-D3(BJ), 0.53 eV (56%) in rev-vdW-DF2, 0.40 eV (43%) in RPBE.", "In 94 random steps of this kind, a second search with two to four times the tries found a path more than 0.1 eV lower, or one with no barrier, in 6, where barriers averaged 1.0 eV. Six slower ones hadn't ended, and neither search can find a mechanism that wasn't among its routes.", "On our structures, mostly of non-metals, VASP's single points repeated 133 of r²SCAN+rVV10's barriers to 0.008 eV on average (1% of their mean size), and 159 reaction energies to 0.012 eV (1%). A finer k-mesh moved such values by under 0.01 eV on average (under 1%), and by 0.17 eV at most.", "Energies are electronic ones, extrapolated to no smearing, with no zero-point, thermal or entropy terms and no spin–orbit coupling. They hold for this slab and coverage, and the slab's size wasn't varied for this case."], "doubts": ["Some of these results are doubtful; see the notes after them."], "reacting_bonds": {"site_and_mechanism": "the group's Cl moves to a surface Ge atom that is bonded to its site, and its Al atom bonds to a surface Ge atom that is two bonds from its site", "bonds_to_form": ["Cl148–Ge12", "Al146–Ge7"], "bonds_to_break": ["Al146–Cl148"]}, "outcome": "One saddle was found on the path.", "values": [{"quantity": "barrier", "definition": "The energy of the saddle less that of the surface before the step. The path itself starts 0.68 eV above the latter, and no barrier between those two was calculated.", "eV": {"r²SCAN+rVV10": 1.15, "HSE06-D3(BJ)": 1.25, "rev-vdW-DF2": 1.38, "RPBE": 1.28}, "agreement": "The slab's 3 methods with dispersion span 0.23 eV, or 20% of r²SCAN+rVV10's value.", "zero_point_term_to_add_eV": {"r²SCAN+rVV10": -0.01}}, {"quantity": "reverse barrier", "definition": "The energy of the saddle less that of the path's end.", "eV": {"r²SCAN+rVV10": 0.24, "HSE06-D3(BJ)": 0.29, "rev-vdW-DF2": 0.15, "RPBE": 0.08}, "agreement": "The slab's 3 methods with dispersion span 0.14 eV, or 58% of r²SCAN+rVV10's value.", "zero_point_term_to_add_eV": {"r²SCAN+rVV10": -0.01}}, {"quantity": "reaction energy", "definition": "The energy of the path's end less that of the surface before the step. It's negative where the step releases energy. The product is the minimum in which this path ends, relaxed again from a start with unpaired spins, and may not be the lowest.", "eV": {"r²SCAN+rVV10": 0.91, "HSE06-D3(BJ)": 0.97, "rev-vdW-DF2": 1.23, "RPBE": 1.2}, "agreement": "The slab's 3 methods with dispersion agree on the sign, and span 0.32 eV, or 35% of r²SCAN+rVV10's value. RPBE, without dispersion, has the same sign as r²SCAN+rVV10.", "zero_point_term_to_add_eV": {"r²SCAN+rVV10": 0.0}}], "rate_constants": {"about": "log₁₀ of rates in s⁻¹ over one saddle at one site, by harmonic transition-state theory. Each takes its method's energies, and r²SCAN+rVV10's quantum vibrations of the atoms that the zero-point terms cover, with those under 50 cm⁻¹ raised to that. The spread is that of the methods with dispersion. It isn't the whole error, since tunnelling, other paths, anharmonic motion and the other atoms' entropy are left out. None is given where a barrier is too low for the theory, or from a molecule that the method binds by under 3kT. They haven't been checked against measurements, and aren't rates of growth or etching.", "tables": [{"of": "From the surface before the step over the saddle.", "rates": [{"celsius": 300, "log10_per_second": {"r²SCAN+rVV10": 2.3, "HSE06-D3(BJ)": 1.4, "rev-vdW-DF2": 0.3, "RPBE": 1.2}, "spread_in_decades": 2.0}, {"celsius": 400, "log10_per_second": {"r²SCAN+rVV10": 3.8, "HSE06-D3(BJ)": 3.1, "rev-vdW-DF2": 2.1, "RPBE": 2.9}, "spread_in_decades": 1.7}, {"celsius": 500, "log10_per_second": {"r²SCAN+rVV10": 4.9, "HSE06-D3(BJ)": 4.3, "rev-vdW-DF2": 3.5, "RPBE": 4.1}, "spread_in_decades": 1.4}]}, {"of": "Backwards from the path's end over the saddle.", "rates": [{"celsius": 300, "log10_per_second": {"r²SCAN+rVV10": 10.3, "HSE06-D3(BJ)": 9.8, "rev-vdW-DF2": 11.1, "RPBE": 11.7}, "spread_in_decades": 1.3}, {"celsius": 400, "log10_per_second": {"r²SCAN+rVV10": 10.6, "HSE06-D3(BJ)": 10.2, "rev-vdW-DF2": 11.3, "RPBE": 11.8}, "spread_in_decades": 1.1}, {"celsius": 500, "log10_per_second": {"r²SCAN+rVV10": 10.8, "HSE06-D3(BJ)": 10.5, "rev-vdW-DF2": 11.4, "RPBE": 11.8}, "spread_in_decades": 0.9}]}]}, "notes": ["A separate search over sites and conformers found no product of this equation alone that lies more than 0.05 eV below this path's."], "states": {"about": "All of these are r²SCAN+rVV10's, unless a key names another method. An atom's number is its place in the cell, and a bonded neighbour is any atom within about 1.3 times the sum of the covalent radii, which at a saddle can be a mere contact. Energies count from the surface before the step, with any arriving gas far away. An imaginary wavenumber is from DFT's curvature along a direction that the optimiser's model gave, so its size is a lower limit. Bader's charges are left out where their basins were doubtful, and on a slab with covalent bonds between like atoms, where their signs can mislead. Löwdin's are on another scale, and are too positive by the electrons that their orbitals miss, as their mean shows. Atoms' moments are Hirshfeld's. A slab's gap and edges are those of the whole thin slab at its k-points, surface states and underside included, so they aren't the material's own. Those points omit Γ, so they can overstate even the slab's gap, and serve only to compare states. The dipole is the whole cell's, and is positive where its positive end is on top.", "in_order": [{"state": "the surface before the step", "is": "a minimum", "energy_eV": 0.0, "lengths_Å": {"Cl148–Ge12": 5.15, "Al146–Ge7": 5.79, "Al146–Cl148": 2.1}, "bonded_neighbours_Å": {"Ge7": "Ge19 2.44, Ge23 2.45, Ge8 2.53", "Ge12": "Ge28 2.43, Ge24 2.43, Ge11 2.49", "Al146": "Cl148 2.10, Cl147 2.14, Cl145 2.28, Ge11 2.49", "Cl148": "Al146 2.10"}, "loewdin_charges_e": {"Ge7": 0.21, "Ge12": 0.22, "Al146": 0.79, "Cl148": -0.31, "mean of all atoms": 0.03}, "gap_eV": {"r²SCAN+rVV10": 0.76, "HSE06-D3(BJ)": 1.11}, "band_edges_from_the_vacuum_eV": {"r²SCAN+rVV10": {"highest_filled": -5.52, "lowest_empty": -4.76}, "HSE06-D3(BJ)": {"highest_filled": -5.63, "lowest_empty": -4.52}}, "dipole_e_Å": -0.63}, {"state": "the path's start", "is": "a minimum", "energy_eV": 0.68, "lengths_Å": {"Cl148–Ge12": 4.91, "Al146–Ge7": 2.57, "Al146–Cl148": 2.11}, "other_bonds_since_the_reactants": "Cl145–Al146 parted"}, {"state": "the saddle", "is": "a saddle", "energy_eV": 1.15, "lengths_Å": {"Cl148–Ge12": 2.25, "Al146–Ge7": 2.55, "Al146–Cl148": 3.31}, "angles_deg": {"Al146–Cl148–Ge12": 81, "Cl148–Al146–Ge7": 106}, "imaginary_wavenumber_per_cm": 60, "bonded_neighbours_Å": {"Ge7": "Ge23 2.46, Ge19 2.52, Ge8 2.53, Al146 2.55", "Ge12": "Cl148 2.25, Ge24 2.44, Ge28 2.48, Ge11 2.51", "Al146": "Cl147 2.09, Ge11 2.49, Ge7 2.55", "Cl148": "Ge12 2.25"}, "loewdin_charges_e": {"Ge7": -0.13, "Ge12": 0.29, "Al146": 0.67, "Cl148": -0.27, "mean of all atoms": 0.03}, "moments_muB": {"cell": 0.0, "Ge8": 0.5, "Ge3": -0.46}, "gap_eV": {"r²SCAN+rVV10": 0.55, "HSE06-D3(BJ)": 0.82}, "dipole_e_Å": -0.62, "other_bonds_since_the_reactants": "Cl145–Al146 parted"}, {"state": "the path's end", "is": "a minimum", "energy_eV": 0.91, "lengths_Å": {"Cl148–Ge12": 2.19, "Al146–Ge7": 2.48, "Al146–Cl148": 4.69}, "bonded_neighbours_Å": {"Ge7": "Al146 2.48, Ge23 2.51, Ge19 2.52, Ge8 2.52", "Ge12": "Cl148 2.19, Ge24 2.44, Ge28 2.46, Ge11 2.51", "Al146": "Cl147 2.11, Ge11 2.47, Ge7 2.48, Ge23 2.87", "Cl148": "Ge12 2.19"}, "loewdin_charges_e": {"Ge7": -0.12, "Ge12": 0.32, "Al146": 0.59, "Cl148": -0.27, "mean of all atoms": 0.03}, "moments_muB": {"cell": 0.0, "Ge8": 0.52, "Ge16": -0.52}, "gap_eV": {"r²SCAN+rVV10": 0.71, "HSE06-D3(BJ)": 1.02}, "dipole_e_Å": -0.49, "other_bonds_since_the_reactants": "Ge23–Al146 formed, and Cl145–Al146 parted"}]}, "structures": {"about": "Positions in Å of the reacting groups and the atoms that hold them, with the vacuum along +z. The slab is periodic in its plane, so two bonded atoms may be printed a cell apart. The minima and saddles are r²SCAN+rVV10's.", "the path's start": "Ge7 8.60 4.21 15.50; Ge8 11.13 4.08 15.37; Ge11 8.64 7.87 15.45; Ge12 11.05 8.04 14.88; Ge19 8.03 2.16 14.20; Ge23 8.14 6.01 13.87; Ge24 11.93 5.96 14.01; Ge28 11.90 10.19 14.15; Al146 8.00 6.07 17.17; Cl147 5.88 6.23 17.33; Cl148 9.14 6.04 18.94", "the saddle": "Ge7 8.70 4.24 15.45; Ge8 11.22 4.07 15.32; Ge11 8.64 7.88 15.30; Ge12 11.14 7.96 15.18; Ge19 8.06 2.13 14.23; Ge23 8.14 6.00 13.82; Ge24 11.92 5.98 13.97; Ge28 11.86 10.12 14.20; Al146 8.52 6.17 17.11; Cl147 8.07 6.14 19.15; Cl148 11.55 7.48 17.34", "the path's end": "Ge7 8.68 4.09 15.38; Ge8 11.19 4.05 15.35; Ge11 8.73 7.91 15.42; Ge12 11.23 7.96 15.24; Ge19 8.07 1.94 14.22; Ge23 8.17 6.02 13.85; Ge24 11.94 5.97 14.02; Ge28 11.90 10.02 14.08; Al146 7.81 6.00 16.70; Cl147 5.87 6.12 17.54; Cl148 12.06 7.91 17.27"}, "notes_on_the_results": {"doubts": ["A further relaxation, which began with an unpaired electron on each lone dangling bond, lowered the path's end by 0.08 eV in r²SCAN+rVV10, and the values use that form. The way to it wasn't calculated, and any other state with two such bonds may be too high by about as much.", "As relaxed, the path's start differs from the surface as it was built and described: it has gained 1 Ge–Al bond.", "As relaxed, the surface differs from the surface as it was built and described: it has gained 1 Cl–Al bond.", "The path's start lies 0.68 eV above the surface before the step. No path up to it was converged, so a higher saddle may lie there."]}, "run_times": ["relaxations with the learned potential PET-MAD and D3(BJ) (148 atoms): 84 s on 8 vCPUs (AMD EPYC).", "r²SCAN+rVV10 relaxation in our DFT code, with the learned potential PET-MAD choosing the steps, 11 runs (148 to 150 atoms): 128 to 1,494 s each on 16 vCPUs (AMD EPYC, Intel Xeon).", "r²SCAN+rVV10 single point in our DFT code, with a search for lower electronic states, 15 runs (148 atoms): 251 to 1,110 s each on 16 vCPUs (AMD EPYC, AMD EPYC 9755, Intel Xeon).", "search for the step's paths with the learned potential PET-MAD and D3(BJ) (148 atoms): 5,572 s on 16 vCPUs (Intel Xeon).", "r²SCAN+rVV10 search for saddles and their ends in our DFT code, with the learned potential PET-MAD choosing the steps, 2 runs (148 atoms): 5,360 to 16,816 s each on 16 vCPUs (Intel Xeon).", "rev-vdW-DF2 single point in our DFT code, with a search for lower electronic states (148 atoms): 209 s on 16 vCPUs (AMD EPYC).", "RPBE single point in our DFT code, with a search for lower electronic states (148 atoms): 266 s on 16 vCPUs (Intel Xeon).", "HSE06-D3(BJ) single point in our DFT code, with a search for lower electronic states (148 atoms): 37 s on one H100.", "rev-vdW-DF2 single points on 2 structures in our DFT code, with a search for lower electronic states (148 atoms): 1,148 s on 16 vCPUs (Intel Xeon).", "RPBE single points on 2 structures in our DFT code, with a search for lower electronic states (148 atoms): 968 s on 16 vCPUs (Intel Xeon).", "HSE06-D3(BJ) single points on 2 structures in our DFT code, with a search for lower electronic states (148 atoms): 91 s on one H100.", "r²SCAN+rVV10 force constants by finite differences in our DFT code, 3 runs (148 atoms): 5,780 to 7,402 s each on 16 vCPUs (AMD EPYC, Intel Xeon).", "search for the lowest product with the learned potential PET-MAD and D3(BJ) (148 atoms): 350 s on 16 vCPUs (Intel Xeon)."]}